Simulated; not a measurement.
{"formula": "ZrTe", "space_group": "P-6m2", "property": "phonon-limited electrical resistivity", "method": {"name": "An attempt at harmonic phonons and their coupling to the electrons by linear response in r²SCAN, without spin–orbit coupling, and then at the Boltzmann equation, whose result our own script scales to the converged plasma energy", "program": "dft"}, "notes": ["The DFT code relaxed the crystal again in r²SCAN, where its volume is the same. Linear response gave its harmonic phonons and their coupling to the electrons, on a mesh that stands for a supercell 12 Å wide. The electrons' smearing of 0.4 eV, with which the phonons were calculated, can hide a weak charge-density wave. For the sums over the Fermi surface, the phonons and their coupling were interpolated onto a much denser mesh."], "caution": "Some of these results are doubtful; see the notes after them.", "values": {"resistivity_300K_microohm_cm": null}, "structure": {"cell": {"a": 3.806, "c": 3.869}, "sites": [["Zr", "1a", 0, 0, 0], ["Te", "1d", "1/3", "2/3", 0.5]], "relaxed_in": "r²SCAN", "starting_structure": "a measured one from the Crystallography Open Database"}, "ground_state": {"method": "r²SCAN", "program": "dft", "energy_above_hull_meV_per_atom": 0, "magnetic_order": "none"}, "notes_on_the_results": {"notes": ["No value is given. It is a semimetal or a poor metal, with a plasma energy of 1.0 eV in r²SCAN, whose few carriers depend too much on the functional and the mesh.", "The run's numbers follow all the same. They may be far off.", "By the Boltzmann equation, phonons give a perfect crystal 42.6 μΩ cm at 300 K, as the inverse of its mean conductivity. It is 58.6 in the plane of a and b, and 27.5 along c.", "Carriers, in r²SCAN: a plasma energy of 1.01 eV, 0.13 states per eV per atom at the Fermi level, and a root mean square speed of 0.27 × 10⁶ m/s. The plasma energy is a root mean square over directions. It is 0.911 in the plane of a and b, and 1.18 along c.", "Scattering: λ = 0.04, and λ_tr = 0.05 with each collision counted by how much it turns the current. Half of λ_tr comes from phonons under 20.9 meV. The lifetime, by Drude's formula, is 113 fs.", "In μΩ cm, the resistivity is 1207 λ_tr over the square of the plasma energy in eV, times 0.96 for how fully 300 K excites the phonons, and times 0.83 for the rest: the current favours the states that scatter least, and the bands change within kT of the Fermi level. With only the temperature and the phonons' excitation changed, as in Ziman's formula, it rises by 0.362% per K at 300 K, and falls to 6.6 μΩ cm at 77 K, where that formula errs high. Half of the resistivity at 77 K comes from phonons under 12.4 meV.", "The mean free path, weighted by the current, is 45.4 nm. A square wire 8 nm wide along c, the best of three directions at right angles, would have 104 μΩ cm, if its walls scatter every electron diffusely. That isn't converged, so it isn't among the values.", "By Drude's formula, the resistivity is scaled from the plasma energy on the Fermi surface's mesh to the converged one. The mean free path isn't scaled, and its change with the mesh isn't given. With an eighth of the points on the mesh for the Fermi surface, the resistivity comes out 18% lower, and changes by up to 31% along single directions, and the wire's differs by 90%. That is usually mostly the coarser mesh's own error, and no error bar. The full mesh's density of states is within 3% of the converged one. The phonons' own mesh wasn't refined. At q = (0, 0, 0.5) and q = (0.5, 0, 0.5) in the reciprocal axes of the cell that is given, where a distortion would double the primitive cell, the phonons are merely interpolated, so an instability there could be missed.", "The remaining notes are on the crystal's structure and ground state.", "The ground state's bands, in r²SCAN, touch or overlap only slightly, and that functional can close a real gap."], "on_the_method": {"known_error": "In our tests it gave 0.35 to 1.6 times the measured resistivities of 37 compounds, and typically 0.85 times. Those runs had passed the checks that this one failed."}}, "run_times": {"this_property": ["r²SCAN single point (2 atoms, 6×6×6 k-mesh): 5 s on 4 vCPUs (AMD EPYC).", "r²SCAN relaxation, 2 runs (2 atoms): 11 s (13×13×13 k-mesh, 3 steps) and 14 s (5,100 k-points, 2 steps) on 4 vCPUs (AMD EPYC).", "r²SCAN DFPT electron–phonon coupling with its ground state, Boltzmann resistivity and Eliashberg equations (2 atoms, 1,296 k-points, 48-point q-mesh, 48,000-point fine k- and q-mesh): 11 min on 16 vCPUs (AMD EPYC).", "Together these used 2.9 vCPU-hours."]}}